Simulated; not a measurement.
{"formula": "Cs2PtI6", "space_group": "Fm-3m", "property": "refractive index and optical absorption", "method": {"name": "r²SCAN+rVV10 by independent particles, moved to HSE06's gap, without excitons, local fields, phonons or spin–orbit coupling", "program": "dft", "known_error": "In our tests on 54 crystals with direct gaps over 1.2 eV, it missed the refractive index measured below the gap by 3% on average, while Abbe numbers were about a quarter too high, and absorption near the edge was often only half the measured."}, "notes": ["If p, d or f levels of Pt and I form a band edge, spin–orbit coupling mixes them, which can brighten a weak or forbidden transition, though not one that parity forbids.", "The onsets share the error of HSE06's gap. In our tests on nine compounds of Pd, Pt or Ir without moments, none an oxide, fluoride or chloride, HSE06 missed the measured gap by 0.3 eV on average, either way."], "caution": "Some of these results are doubtful; see the notes after them.", "structure": {"cell": {"a": 11.329}, "sites": [["Cs", "8c", 0.25, 0.25, 0.25], ["Pt", "4a", 0, 0, 0], ["I", "24e", 0.2378, 0, 0]], "relaxed_in": "r²SCAN+rVV10", "starting_structure": "a measured one from the Crystallography Open Database"}, "values": {"refractive_index_at_long_wavelengths": 2.4, "electronic_permittivity": 5.76, "refractive_index_at_589_nm": 3.09, "abbe_number": null, "onset_of_direct_absorption_at_1_per_μm_eV": 1.82, "onset_above_band_gap_eV": 0.67, "onset_of_direct_absorption_at_10_per_μm_eV": 2.11, "direct_absorption_at_589_nm_per_μm": 10, "efficiency_of_an_ideal_solar_cell_0.5_μm_thick_by_direct_absorption_percent": 15.0}, "measured": ["The measured optical gap is 1.3 eV, at an unstated temperature, from a Tauc plot, on a powder, taken here to be of the form with space group Fm-3m (Raj et al., Dalton Transactions, 2025).", "A measured optical gap includes the effect of vibrations, which usually narrow it, by as much as 1 eV in the widest gaps. The exciton's binding lowers it too, and only some calculations include that. It can lie above a calculated one where the gap is indirect or forbidden, or where it is read from a Tauc plot, which depends on the kind of transition that is assumed."], "ground_state": {"method": "r²SCAN+rVV10", "program": "dft", "energy_above_hull_meV_per_atom": 0, "magnetic_order": "none"}, "notes_on_the_results": {"notes": ["Every transition is moved up by 0.59 eV, which makes the least direct gap 1.18 eV, as in HSE06. The band gap in HSE06 is 1.15 eV, and without phonons nothing is absorbed between the two.", "The transition across r²SCAN+rVV10's least direct gap, at X, is forbidden or nearly so: its Kane energy 2|p|²/m is under 0.01 eV. The first transition at that point whose mean Kane energy is 1 eV or more lies 0.65 eV higher.", "Direct absorption that is under 1 per μm, but can still matter in a thick piece, begins at the least direct gap of 1.18 eV.", "Up to 8 eV, the mean ε₂, smoothed, has peaks of 7.8 at 2.5 eV, 4.3 at 4.3 eV and 8.5 at 7.5 eV.", "Light of 589 nm lies above the direct gap, so the index there is the real part of a complex one, which we haven't tested and which can change fast with the wavelength. The index doesn't rise from 656 nm to 486, where it is 3.07 and 2.30, so it has no Abbe number.", "Sunlight (AM1.5G) offers 42.5 mA/cm² above the band gap of 1.15 eV, of which a film 500 nm thick on a mirror, with no reflection at its front, absorbs 19.5. With only the radiative loss of a perfect absorber with that gap, a film's efficiency would be 15.0%.", "Spin–orbit coupling, which is left out, narrows the band gap by 0.11 eV, but hardly changes the least direct one.", "The remaining notes are on the crystal's structure and ground state.", "Learned potentials relaxed some other structures of this formula and put them higher, and DFT didn't calculate them, so one may still be lower.", "In our tests on compounds of Rh, Ir, Pd, Pt or Au with oxygen or a halogen, so narrow a gap in r²SCAN+rVV10 was typically 45 to 65% narrower than HSE06's, which may itself be too wide."]}, "run_times": {"this_property": ["HSE06 single point (9 atoms, 4×4×4 k-mesh): 22 s on 16 vCPUs (AMD EPYC).", "r²SCAN+rVV10 single point with independent-particle optics, 2 runs (9 atoms, 5×5×5 k-mesh): 25 s (1 k-point for the optics, 22 empty bands) and 3.7 min (66 empty bands) on 4 vCPUs (AMD EPYC).", "Together these used 22 vCPU-minutes."]}}